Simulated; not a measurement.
{"formula": "Y2(CO3)3", "space_group": "I2_13", "property": "refractive index and optical absorption", "method": {"name": "r²SCAN by independent particles, moved to HSE06's gap, without excitons, local fields, phonons or spin–orbit coupling", "program": "dft", "known_error": "In our tests on 54 crystals with direct gaps over 1.2 eV, it missed the refractive index measured below the gap by 3% on average, while Abbe numbers were about a quarter too high, and absorption near the edge was often only half the measured."}, "notes": ["The onsets share the error of HSE06's gap. In our tests on 19 crystals other than halides to which it gave over 6 eV, HSE06 missed the measured gap, mostly an edge of absorption, by 0.65 eV on average, and was usually too narrow.", "Coordinates of k are in the reciprocal axes of the conventional cell.", "The remaining notes are on the crystal's structure and ground state.", "The gap in r²SCAN is typically 20 to 30% too narrow, by our tests."], "structure": {"cell": {"a": 9.12}, "sites": [["Y", "8a", 0.0281, 0.0281, 0.0281], ["C", "12b", 0.3371, 0, 0.25], ["O", "12b", 0.4778, 0, 0.25], ["O", "24c", 0.0032, 0.3723, 0.2694]], "relaxed_in": "r²SCAN", "starting_structure": "a guess, made by putting other elements into another crystal's structure, and relaxing or resizing it with learned potentials"}, "values": {"refractive_index_at_long_wavelengths": 1.63, "electronic_permittivity": 2.64, "refractive_index_at_589_nm": 1.64, "abbe_number": 58, "onset_of_direct_absorption_at_1_per_μm_eV": 7.79, "onset_above_band_gap_eV": 0.06, "onset_of_direct_absorption_at_10_per_μm_eV": 7.97, "direct_absorption_at_589_nm_per_μm": 0, "efficiency_of_an_ideal_solar_cell_0.5_μm_thick_by_direct_absorption_percent": 0.0}, "ground_state": {"method": "r²SCAN", "program": "dft", "energy_above_hull_meV_per_atom": 0, "magnetic_order": "none"}, "notes_on_the_results": {"notes": ["Every transition is moved up by 1.27 eV, which makes the least direct gap 7.79 eV, as in HSE06. The band gap in HSE06 is 7.73 eV, and without phonons nothing is absorbed between the two.", "The transition across r²SCAN's least direct gap, at a point near k = (0.56, 0, 0), is weak: its Kane energy 2|p|²/m is 0.12 eV, as a mean over polarisations. The first transition at that point whose mean Kane energy is 1 eV or more lies 0.50 eV higher.", "Up to 15 eV, the mean ε₂, smoothed, has peaks of 3.2 at 8.3 eV and 5.3 at 9.1 eV."]}, "run_times": {"this_property": ["HSE06 single point with band energies (28 atoms, 3×3×3 k-mesh, bands at 5 k-points): 50 s on 16 vCPUs (AMD EPYC).", "r²SCAN single point with independent-particle optics, 2 runs (28 atoms, 4×4×4 k-mesh): 32 s (1 k-point for the optics, 82 empty bands) and 4.5 min (114 empty bands) on 4 vCPUs (AMD EPYC).", "Together these used 34 vCPU-minutes."]}}